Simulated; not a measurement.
{"formula": "Sr6IrSb2", "space_group": "P-62m", "property": "magnetic ground state among collinear orders", "method": {"name": "r²SCAN+rVV10", "program": "dft", "known_error": "On metals with no moment on V to Ni or in an f shell in our tests, it told rightly whether a magnet has a net moment or is an antiferromagnet in 4 of 7, gave moments to 7 of 18 that have no magnetic order, and made weak magnets' moments several times too large. Its competing phases and elements may have used any of our builds. Put on one zero, their energies agreed within 0.13 meV per atom in nine of ten, but about one magnetic run in fifty ended in another state."}, "notes": ["The moments are spins alone, and a site's is that within a sphere whose radius is about 0.4 of its atom's shortest bond.", "A label such as Sr1 counts that element's sites, in the structure's order.", "r²SCAN+rVV10 can give a metal moments that are too large, or that the real one lacks, and can choose the wrong order."], "caution": "Some of these results are doubtful; see the notes after them.", "structure": {"cell": {"a": 8.65, "c": 4.749}, "sites": [["Sr", "3f", 0.4018, 0, 0], ["Sr", "3g", 0.7585, 0, 0.5], ["Ir", "1a", 0, 0, 0], ["Sb", "2d", "1/3", "2/3", 0.5]], "relaxed_in": "r²SCAN+rVV10", "starting_structure": "a calculated one from the Alexandria database"}, "values": {"magnetic_order": "antiferromagnetic", "kind_of_order_is_decided_in_this_method": true, "net_moment_μB_per_formula_unit": 0.0, "site_moments_μB": {"Sr1": [0.08, -0.08], "Ir": [0.32, -0.32]}, "list_of_orders": [{"order": "the ground state's order (spins opposed in all of the Ir–Ir pairs at 4.74 Å and none at 8.65 Å)", "energy_meV_per_magnetic_atom": -36}, {"order": "spins opposed in all of the Ir–Ir pairs at 4.74 Å and 2/3 at 8.65 Å", "energy_meV_per_magnetic_atom": -34}, {"order": "parallel spins (0.2 μB on Ir)", "energy_meV_per_magnetic_atom": 0}, {"order": "spins opposed in none of the Ir–Ir pairs at 4.74 Å and 2/3 at 8.65 Å (0.2 μB on Ir)", "energy_meV_per_magnetic_atom": 11.1}]}, "ground_state": {"method": "r²SCAN+rVV10", "program": "dft", "energy_above_hull_meV_per_atom": 65}, "notes_on_the_results": {"notes": ["By their coarse meshes of k-points, the list's energies can be several meV off.", "Spins are opposed in all of the Ir–Ir pairs at 4.75 Å. The spins form alternating (001) layers, 4.7 Å apart.", "This is the lowest state found from five collinear starts. The list's distances and energies, per Ir, are from rougher runs with fewer k-points, on the structure relaxed from parallel spins. With the two compared states relaxed and with the full k-points, this state lies 46 meV per Ir below parallel spins. The list leaves out the state without moments, which lies at +67.", "Its bands and formation energy have no values with spin–orbit coupling, since the further runs for that didn't find the crystal's magnetic state again.", "The sizes of their spin moments in μB with the coupling, and in brackets without it, are: Ir 0.31 (0.00).", "The ground state leaves out spin–orbit coupling, which is strong on Ir, and can change or remove the moments, and with them the order and any gap."]}}